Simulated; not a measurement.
{"formula": "InP", "space_group": "F-43m", "property": "a dopant's or impurity's charge states, levels and formation energy", "of": {"defect": "Ru on In's site"}, "series": ["Guests on In's site in InP (F-43m)", "Ru on In's site in different crystals"], "results": {"r²SCAN+rVV10": {"method": {"name": "r²SCAN+rVV10 supercell at one k-point, searched from several starting structures in PBEsol, with more supplied afterwards, corrected for its size, and set against HSE06's band edges, with the energies of the states that are stable or nearly so from a larger supercell of 128 atoms at four k-points", "program": "VASP 6.6.1 for the supercells and the alignment of the band edges, and our DFT code for the host's permittivities, gap in HSE06 and competing phases, with our own scripts for the search, the relaxations and the size correction", "known_error": "As it's run here, against 33 measured levels of 4d and 5d metals on a site (21 in Si or Ge), this method was 0.18 eV off on average, or 14% of the gap (35% at worst), and mostly too high, where guessing mid-gap is 26% off. Any that it didn't find in the gap (5) count as at its edge. That passed our mark. The tests of the method as it's run here weren't blind: the calculation, and our rules for which values count, were refined after results on those cases had been seen, though nothing was fitted to them. Formation energies were checked only for 8 interstitial 3d metals in Si, and were 0.43 eV (16%) from measured ones on average, and mostly too low.", "formation_energies": "They are VASP's, all shifted by under 0.01 eV, which is our DFT code's difference from it on single points at a charge of +1, each with its own elements. That is because VASP's PAW files here are lighter."}, "values": {"host_band_gap_in_HSE06_eV": 1.42, "stable_charges": [1, 0, -1], "transition_levels": [{"charges": "+1/0", "above_valence_band_eV": 0.89, "below_conduction_band_eV": 0.53}, {"charges": "0/-1", "above_valence_band_eV": 1.28, "below_conduction_band_eV": 0.14}], "formation_energy_with_fermi_level_at_valence_band_top_eV": {"+1": 1.77, "0": 2.66, "-1": 3.94, "-2": 5.89}, "formation_energy_with_fermi_level_in_mid_gap_eV": 2.48, "growth_for_these_energies": {"favours_the_defect": "most", "chemical_potentials_from_elements_at_0_K_eV": {"Ru": -0.78, "In": -0.05}, "in_equilibrium_with": ["solid RuIn₃ from the Materials Project", "solid RuP₂ from the Materials Project"]}, "unpaired_electrons": {"+1": 0, "0": 1, "-1": 2}, "capture_of_a_carrier": {"check_of_the_relaxation_energy": {"method": "r²SCAN+rVV10 in VASP, on its own structures, corrected for each cell's size", "in_the_first_supercell_at_one_k_point_eV": 0.17, "in_128_atoms_with_four_k_points_eV": 0.18}, "charge_before": 0, "captures": "hole", "zero_phonon_line_eV": 0.89, "relaxation_energy_eV": 0.17, "mean_phonon_energy_meV": 26, "huang_rhys_factor": 6.5, "classical_barrier_to_nonradiative_capture_eV": 0.74, "emission_peak_if_radiative_eV": 0.71, "emission_width_at_300_K_eV": 0.23}}, "bader_charges": {"method": "Bader's partition of r²SCAN+rVV10's density in our DFT code, on VASP's structures and spins, in units of e. They are usually much smaller than formal charges.", "by_the_cell's_charge": {"+1": {"guest": 0.26, "atom_that_it_replaces": 0.97, "nearest_neighbours": [{"element": "P", "count": 4, "mean_charge": -0.69, "in_the_perfect_crystal": -0.97}]}, "0": {"guest": 0.22, "atom_that_it_replaces": 0.97, "nearest_neighbours": [{"element": "P", "count": 4, "mean_charge": -0.73, "in_the_perfect_crystal": -0.97}]}, "−1": {"guest": 0.19, "atom_that_it_replaces": 0.97, "nearest_neighbours": [{"element": "P", "count": 4, "mean_charge": -0.77, "in_the_perfect_crystal": -0.97}]}}}, "second_code": {"method": "Our DFT code repeated the stable states in r²SCAN+rVV10 as single points on VASP's structures and spins, with its own PAW files and its own energies of the elements. It then searched each for a lower electronic state, with the spin free and the atoms held. The structures, the band edges, any change in a larger supercell and any hydrogen-like estimate are taken from the first calculation, so those aren't checked.", "levels_above_valence_band": {"(+1/0)": {"VASP_eV": 0.89, "dft_eV": 0.89, "difference_as_percent_of_the_gap": 0.0}, "(0/−1)": {"VASP_eV": 1.28, "dft_eV": 1.27, "difference_as_percent_of_the_gap": -0.4}}, "formation_energy_from_the_elements_in_mid_gap": {"VASP_eV": 1.75, "dft_eV": 1.75, "difference_as_percent": -0.1}, "search_by_charge": {"+1": "It found no state more than 0.05 eV lower.", "0": "It found no state more than 0.05 eV lower.", "−1": "It found no state more than 0.05 eV lower."}}, "g0w0": {"method": "Our DFT code ran G₀W₀ from r²SCAN, without spin–orbit coupling, on the host's own cell, with a k-mesh of 4×4×4, and on the defect's closed shells, with the supercell's 54 sites and one k-point. A closed shell's quasiparticle gives the level with the atoms held, and our own code corrects that for the cell's size, taking its charge as a point. VASP's energy of the relaxation that follows is added where an electron leaves, and subtracted where one arrives. A level that takes several electrons at once is the mean of its steps. These levels weren't converged in the cell's size or checked against measurements, and a d or f level can depend strongly on the functional from which G₀W₀ starts.", "host's_gap_eV": 1.41, "levels": {"(+1/0)": {"r²SCAN+rVV10's_level_as_percent_of_HSE06's_gap": 63, "G₀W₀'s_level_above_its_valence_band_eV": 0.96, "as_percent_of_its_gap": 68, "steps": [{"from_charge": 1, "to_charge": 0, "G₀W₀'s_level_with_the_atoms_held_eV": 0.92, "r²SCAN+rVV10's_relaxation_energy_eV": 0.2, "change_in_a_larger_supercell_eV": 0.24}]}}}}, "HSE06": {"method": {"name": "HSE06 supercell at one k-point, with the atoms relaxed from where r²SCAN+rVV10 left them after a search in PBEsol, and also from where the other hybrid did, and from the structures that were supplied afterwards, and corrected for its size, with r²SCAN+rVV10's changes of energy in a larger supercell of 128 atoms at four k-points", "program": "Our DFT code, after the semilocal runs in VASP 6.6.1, with our own scripts for the search, the relaxations and the size correction", "known_error": "As it's run here, against 33 measured levels of 4d and 5d metals on a site (21 in Si or Ge), this method was 0.12 eV off on average, or 10% of the gap (32% at worst), and mostly too high, where guessing mid-gap is 26% off. Any that it didn't find in the gap (6) count as at its edge. That passed our mark. The tests of the method as it's run here weren't blind: the calculation, and our rules for which values count, were refined after results on those cases had been seen, though nothing was fitted to them."}, "values": {"host_band_gap_eV": 1.41, "stable_charges": [1, 0, -1], "transition_levels": [{"charges": "+1/0", "above_valence_band_eV": 0.83, "below_conduction_band_eV": 0.58}, {"charges": "0/-1", "above_valence_band_eV": 1.22, "below_conduction_band_eV": 0.19}], "capture_of_a_carrier": {"check_of_the_relaxation_energy": {"method": "r²SCAN+rVV10 in VASP, on its own structures, corrected for each cell's size", "in_the_first_supercell_at_one_k_point_eV": 0.17, "in_128_atoms_with_four_k_points_eV": 0.18}, "charge_before": 0, "captures": "hole", "zero_phonon_line_eV": 0.83, "relaxation_energy_eV": 0.23, "mean_phonon_energy_meV": 28, "huang_rhys_factor": 8.3, "classical_barrier_to_nonradiative_capture_eV": 0.39, "emission_peak_if_radiative_eV": 0.6, "emission_width_at_300_K_eV": 0.27}}}, "DD-RSH-CAM": {"method": {"name": "DD-RSH-CAM supercell at one k-point, with the atoms relaxed from where r²SCAN+rVV10 left them after a search in PBEsol, and from the structures that were supplied afterwards, and corrected for its size, with r²SCAN+rVV10's changes of energy in a larger supercell of 128 atoms at four k-points", "program": "Our DFT code, after the semilocal runs in VASP 6.6.1, with our own scripts for the search, the relaxations and the size correction", "known_error": "As it's run here, against 31 measured levels of 4d and 5d metals on a site (21 in Si or Ge), this method was 0.17 eV off on average, or 13% of the gap (32% at worst), and mostly too high, where guessing mid-gap is 25% off. Any that it didn't find in the gap (6) count as at its edge. That passed our mark. It gave no value for 2 more. The tests of the method as it's run here weren't blind: the calculation, and our rules for which values count, were refined after results on those cases had been seen, though nothing was fitted to them."}, "values": {"host_band_gap_eV": 1.45, "stable_charges": [1, 0, -1], "transition_levels": [{"charges": "+1/0", "above_valence_band_eV": 0.84, "below_conduction_band_eV": 0.61}, {"charges": "0/-1", "above_valence_band_eV": 1.21, "below_conduction_band_eV": 0.25}], "capture_of_a_carrier": {"check_of_the_relaxation_energy": {"method": "r²SCAN+rVV10 in VASP, on its own structures, corrected for each cell's size", "in_the_first_supercell_at_one_k_point_eV": 0.17, "in_128_atoms_with_four_k_points_eV": 0.18}, "charge_before": 0, "captures": "hole", "zero_phonon_line_eV": 0.84, "relaxation_energy_eV": 0.23, "mean_phonon_energy_meV": 29, "huang_rhys_factor": 7.7, "classical_barrier_to_nonradiative_capture_eV": 0.42, "emission_peak_if_radiative_eV": 0.62, "emission_width_at_300_K_eV": 0.27}}}}, "agreement": "The functionals r²SCAN+rVV10, HSE06 and DD-RSH-CAM agree that this defect can turn positive (a donor level) or negative (an acceptor level), and that it is stable at a charge of +1, 0 and −1. A level counts here however deep it is, and needn't dope the crystal. Of the levels that can be compared, (0/−1) differs most: r²SCAN+rVV10, HSE06 and DD-RSH-CAM put it 90%, 87% and 83% of the way up their gaps, and differ by 7% of the gap. These results aren't independent: they share the structures that were supplied, the hybrids otherwise start from r²SCAN+rVV10's structures and spins, or from each other's, and try no other charge, and r²SCAN+rVV10 takes HSE06's band edges.", "formation_energy_from_the_elements_in_mid_gap": {"about": "The guest comes from its element at 0 K, and any atom that it replaces returns to its own, so no compound limits their chemical potentials. The Fermi level is in the middle of HSE06's gap, and each method has its own lowest charge there. The elements have r²SCAN's structures and magnetic orders in each method, but for weak moments and moves worth under 0.05 eV, and any change that r²SCAN found in a larger supercell is added in each. Unless it's noted otherwise, the r²SCAN and rev-vdW-DF2 values are VASP's, shifted by our DFT code's difference from it on single points in r²SCAN. The HSE06 value comes from the same code and supercells as its levels, with no dispersion forces. The rev-vdW-DF2 value comes from single points in VASP on r²SCAN's structures and spins, at each charge within 0.5 eV of the lowest in r²SCAN. HSE06's and rev-vdW-DF2's formation energies haven't been checked against measurements. HSE06's value rests on elemental Ru, and a hybrid is poorly suited to a metal with partly filled d bands.", "r²SCAN+rVV10": {"program": "VASP, shifted towards our DFT code", "charge": 1, "energy_eV": 1.75}, "HSE06": {"program": "our DFT code", "charge": 1, "energy_eV": 1.54, "by_charge_with_fermi_level_at_valence_band_top_eV": {"+1": 0.84, "0": 1.67, "−1": 2.89}}, "rev-vdW-DF2": {"program": "VASP, shifted towards our DFT code", "charge": 1, "energy_eV": 1.44}, "agreement": {"on_the_sign": "they agree", "spread_eV": 0.31, "spread_as_percent_of_the_mean_size": 20}}, "explaining_quantities": {"about": "These are for the first supercell, and the charges that came out stable, except those whose energy is only an estimate. Each functional relaxes from the last one's structure, and stops once it's predicted to gain under 8 meV more (16 in r²SCAN, after its first step), so distances may be a few hundredths of an Å off its own minimum, or still the last one's. One k-point can split bonds that should be equal, by as much as 6% for a soft centre in a narrow gap, and so a splitting of that size doesn't show a real distortion. A guest's move off its site may be false too. Orbitals are Kohn–Sham ones at the supercell's one k-point, which misses the band edges, and count from that functional's own valence-band top with no correction for the cell's charge, so they aren't transition levels. The nearest atoms needn't all be bonded.", "host_band_edges_on_r²SCAN+rVV10's_structure_with_the_mean_potentials_aligned": {"r²SCAN+rVV10": {"valence_band_top_eV": 0.0, "conduction_band_bottom_eV": 1.06}, "HSE06": {"valence_band_top_eV": -0.24, "conduction_band_bottom_eV": 1.18}}, "host_static_permittivity_in_r²SCAN_principal_values": [12.5, 12.5, 12.5], "r²SCAN+rVV10": {"moments_and_shares": "within VASP's atomic spheres", "nearest_atoms_of_the_replaced_atom_Å": {"P": [2.54, 2.55, 2.55, 2.55]}, "by_charge": {"+1": {"nearest_atoms_Å": {"P": [2.29, 2.3, 2.3, 2.3]}, "guest_off_its_site_Å": 0.04, "largest_move_of_a_host_atom_Å": 0.28, "the_cell's_moment_μB": 0, "highest_filled_orbital": {"eV": -0.21, "percent_on_the_guest": 15}, "lowest_empty_orbital": {"eV": 0.67, "percent_on_the_guest": 51}}, "0": {"nearest_atoms_Å": {"P": [2.29, 2.29, 2.3, 2.31]}, "guest_off_its_site_Å": 0.04, "largest_move_of_a_host_atom_Å": 0.28, "the_cell's_moment_μB": 1, "moment_on_the_guest_μB": 0.49, "highest_filled_orbital": {"eV": 0.41, "percent_on_the_guest": 50}, "lowest_empty_orbital": {"eV": 1.0, "percent_on_the_guest": 53}}, "-1": {"nearest_atoms_Å": {"P": [2.28, 2.29, 2.33, 2.34]}, "guest_off_its_site_Å": 0.02, "largest_move_of_a_host_atom_Å": 0.28, "the_cell's_moment_μB": 2, "moment_on_the_guest_μB": 1.02, "highest_filled_orbital": {"eV": 0.83, "percent_on_the_guest": 52}, "lowest_empty_orbital": {"eV": 1.32, "percent_on_the_guest": 52}}}}, "HSE06": {"moments_and_shares": "Hirshfeld's and Voronoi's, in our DFT code", "nearest_atoms_of_the_replaced_atom_Å": {"P": [2.54, 2.55, 2.55, 2.55]}, "by_charge": {"+1": {"no_atom_moved_in_this_functional": true, "nearest_atoms_Å": {"P": [2.29, 2.3, 2.3, 2.3]}, "guest_off_its_site_Å": 0.04, "largest_move_of_a_host_atom_Å": 0.28, "the_cell's_moment_μB": 0, "highest_filled_orbital": {"eV": -0.27, "percent_on_the_guest": 4}, "lowest_empty_orbital": {"eV": 1.13, "percent_on_the_guest": 33}}, "0": {"nearest_atoms_Å": {"P": [2.3, 2.3, 2.31, 2.33]}, "guest_off_its_site_Å": 0.05, "largest_move_of_a_host_atom_Å": 0.28, "the_cell's_moment_μB": 1, "moment_on_the_guest_μB": 0.55, "highest_filled_orbital": {"eV": 0.28, "percent_on_the_guest": 29}, "lowest_empty_orbital": {"eV": 1.5, "percent_on_the_guest": 33}}, "-1": {"nearest_atoms_Å": {"P": [2.29, 2.31, 2.35, 2.36]}, "guest_off_its_site_Å": 0.03, "largest_move_of_a_host_atom_Å": 0.28, "the_cell's_moment_μB": 2, "moment_on_the_guest_μB": 1.17, "highest_filled_orbital": {"eV": 0.7, "percent_on_the_guest": 31}, "lowest_empty_orbital": {"eV": 1.89, "percent_on_the_guest": 36}}}}, "DD-RSH-CAM": {"moments_and_shares": "Hirshfeld's and Voronoi's, in our DFT code", "nearest_atoms_of_the_replaced_atom_Å": {"P": [2.54, 2.55, 2.55, 2.55]}, "by_charge": {"+1": {"nearest_atoms_Å": {"P": [2.29, 2.29, 2.29, 2.29]}, "guest_off_its_site_Å": 0.06, "largest_move_of_a_host_atom_Å": 0.3, "the_cell's_moment_μB": 0, "highest_filled_orbital": {"eV": -0.27, "percent_on_the_guest": 3}, "lowest_empty_orbital": {"eV": 1.27, "percent_on_the_guest": 32}}, "0": {"nearest_atoms_Å": {"P": [2.3, 2.3, 2.31, 2.33]}, "guest_off_its_site_Å": 0.04, "largest_move_of_a_host_atom_Å": 0.28, "the_cell's_moment_μB": 1, "moment_on_the_guest_μB": 0.64, "highest_filled_orbital": {"eV": 0.19, "percent_on_the_guest": 26}, "lowest_empty_orbital": {"eV": 1.63, "percent_on_the_guest": 32}}, "-1": {"nearest_atoms_Å": {"P": [2.3, 2.3, 2.35, 2.35]}, "guest_off_its_site_Å": 0.01, "largest_move_of_a_host_atom_Å": 0.26, "the_cell's_moment_μB": 2, "moment_on_the_guest_μB": 1.29, "highest_filled_orbital": {"eV": 0.61, "percent_on_the_guest": 27}, "lowest_empty_orbital": {"eV": 1.97, "percent_on_the_guest": 34}}}}}, "structure": {"host": {"relaxed_in": "r²SCAN+rVV10", "relaxed_by": "our DFT code", "cell": {"a": 5.886}, "sites": [["In", "4a", 0, 0, 0], ["P", "4c", 0.25, 0.25, 0.25]], "starting_structure": "a measured one from the Crystallography Open Database"}, "defect_in_r²SCAN+rVV10": {"supercell_vectors_Å": [[-8.829, 0.0, 8.829], [0.0, 8.829, 8.829], [-8.829, 8.829, 0.0]], "the_16_nearest_atoms_from_the_guest_by_charge_Å": {"+1": [["P", 1.31, 1.36, 1.31], ["P", 1.34, -1.29, -1.34], ["P", -1.31, 1.35, -1.31], ["P", -1.34, -1.29, 1.34], ["In", -0.02, -2.88, -2.93], ["In", 0.02, -2.88, 2.93], ["In", 2.93, -2.88, 0.02], ["In", -2.94, -2.88, -0.03], ["In", 2.92, 0.03, 2.92], ["In", -2.93, 0.03, -2.93], ["In", 2.93, 0.07, -2.94], ["In", -2.94, 0.07, 2.93], ["In", 0.03, 2.96, -2.92], ["In", -2.92, 2.96, 0.03], ["In", -0.03, 2.97, 2.92], ["In", 2.92, 2.97, -0.04]], "0": [["P", -1.3, -1.36, 1.31], ["P", 1.31, -1.36, -1.3], ["P", 1.38, 1.22, 1.38], ["P", -1.37, 1.24, -1.38], ["In", 2.92, 2.85, 0.0], ["In", 0.01, 2.85, 2.92], ["In", -2.92, 2.85, -0.02], ["In", -0.02, 2.86, -2.93], ["In", -2.91, -0.03, 2.91], ["In", 2.91, -0.03, -2.91], ["In", -2.91, -2.93, -0.01], ["In", -0.01, -2.93, -2.92], ["In", 2.92, -2.93, 0.01], ["In", 0.01, -2.94, 2.92], ["In", -2.95, -0.04, -2.95], ["In", 2.96, -0.05, 2.96]], "-1": [["P", -1.3, -1.35, 1.3], ["P", 1.28, -1.39, -1.3], ["P", 1.32, 1.36, 1.36], ["P", -1.35, 1.36, -1.34], ["In", 2.85, -0.01, -2.87], ["In", -2.88, 0.02, 2.87], ["In", 2.88, 0.06, 2.91], ["In", 2.89, -2.91, -0.01], ["In", -0.03, -2.9, 2.9], ["In", -2.91, -2.89, 0.01], ["In", 2.88, 2.94, 0.04], ["In", -2.91, 0.07, -2.9], ["In", 0.0, -2.91, -2.91], ["In", -0.06, 2.94, -2.9], ["In", -2.91, 2.93, -0.04], ["In", 0.02, 2.94, 2.91]]}}}, "notes": {"on all the methods": ["Charges from +1 to −3 were calculated, in a supercell of 54 atoms whose images lie 12.5 Å apart. There, at one mean-value k-point, away from Γ, VASP relaxed 36 defect structures with PBEsol, and then, with r²SCAN+rVV10, the best at each charge that the defect held. A relaxation stops, often at its first step in the second functional, once it is predicted to gain under 4 meV more in the first or 8 meV in the second (16 after its first step), and that gain is counted. One that runs out of steps may have up to 50 meV left. The size correction (after Kumagai and Oba) uses a static permittivity of 12.5. Of the structures in PBEsol, 16 began from random distortions, at charges of +1, 0, −1 and −2. Where PBEsol left other forms near the best there, the lowest few were relaxed in r²SCAN+rVV10 too. That stage found no clearly lower state that is counted. After all that, one more structure was supplied, since other runs of ours suggested a lower state or a further stable charge. At −1 there was one from a separate search of ours for the same defect, in r²SCAN and HSE06, whose moves of the atoms were copied from a wider supercell. That one was relaxed in r²SCAN+rVV10 in the first supercell and, if it was sound there, in the larger one, which decides. That lowered r²SCAN+rVV10's own state by 0.13 eV at −1. No such find was supplied at other charges, whose changes in the larger supercell stay as they were.", "Only the nearest neighbours are listed, so longer bonds may be left out.", "Every value leaves out spin–orbit coupling, which in r²SCAN+rVV10 narrows the host's gap by 0.03 eV (3%).", "The host was relaxed with its symmetry kept. On a coarser k-mesh that both codes took, VASP's gap with the supercell's PAW files differs from our DFT code's in HSE06 by −0.004 eV (−0.2%), and in DD-RSH-CAM by −0.016 eV (−1.1%).", "DD-RSH-CAM's share of exact exchange comes from the electronic permittivity in r²SCAN, and wasn't made self-consistent. Fitted to the screening in the random-phase approximation on r²SCAN's bands, its inverse range is 1.20 Å⁻¹.", "The search can still miss a lower structure. In 91 settled defects of a random sample, twelve further random starting structures at each charge that they held lowered the least energy at some Fermi level by over 0.1 eV in 11, in r²SCAN's first supercell. The median of those falls was 0.4 eV (17% of the gap), and the largest 1.9 eV. Counting unstable charges too, 27 of 424 states fell by over 0.1 eV. This record's values include no such further random structures.", "To scale any error here, 0.1 eV is 7.1% of this crystal's gap in HSE06. The tests and other runs of ours that the methods' notes cite mostly used earlier builds of the programs."], "on r²SCAN+rVV10": ["Aligned by the mean electrostatic potential, HSE06's valence-band top lies 0.24 eV below r²SCAN+rVV10's, and its conduction-band bottom 0.12 eV above r²SCAN+rVV10's, whose gap is 1.06 eV with the supercell's settings. Unless it is said below, a deep level stays put while those edges move, so its depth changes by that edge's shift.", "With r²SCAN+rVV10, VASP also relaxed the states that are stable or nearly so in a larger supercell, of 128 atoms whose images lie 16.6 Å apart, and corrected them likewise. That changed their energies by −0.06 eV at +1, +0.18 eV at 0 and +0.19 eV at −1. In that cell they and the perfect crystal were last relaxed with four k-points in place of one, which by itself changed their energies by up to 0.25 eV, except that a state with a trapped or a widely spread carrier kept one, and takes that change from a state without it. The results include those changes, while the structures and the relaxation that follows a capture are the first cell's. Any other charge takes the change of the nearest one that was repeated. Counting from the valence-band top, the first cell alone gave (+1/0) at 0.65 eV; (0/−1) at 1.27 eV. A still larger cell might move (+1/0) by up to as much again, either way.", "At a charge of −1, with two unpaired electrons and 71% of the atoms' spin on one Ru, it has 4 P at 2.28 to 2.34 Å, where In had 4 P at 2.55 Å. At a charge of 0, with one unpaired electron and 65% of the atoms' spin on one Ru, it has 4 P at 2.30 Å, where In had 4 P at 2.55 Å. At a charge of +1, it has 4 P at 2.30 Å, where In had 4 P at 2.55 Å.", "At a charge of 0 the defect can capture a hole from the valence-band top, which frees 0.89 eV. The atoms then move, by 2.4 amu^½ Å in mass-weighted distance, and give 0.17 eV to phonons, so the emission peaks at 0.71 eV. Of that relaxation, 0.04 eV is the correction for the cell's size, mostly for the ions' polarisation beyond it. The motion and its forces are only those within the cell. By the forces that set off that motion, the phonons' mean energy is 26 meV, and so the Huang–Rhys factor is 6.5. That makes the band 0.16 eV wide at half its height in the cold, and 0.23 eV at 300 K. The two states' parabolas cross 0.74 eV up, which is the classical barrier to capture without light. Any error in HSE06's gap passes into these energies. Stiff modes rule the phonons' mean energy, so the Huang–Rhys factor is a lower bound. This isn't the light of a transition within Ru's own d or f shells, which wasn't calculated. In our tests of an earlier version of this method in GaN, emission peaks were 0.15 to 0.9 eV too low, or 4 to 26% of its gap.", "Where Ru has a partly filled d or f shell, its levels are less sure, since r²SCAN misplaces such a shell.", "With the Fermi level at the valence-band top, the formation energy is 8.19 eV at a charge of −3. By these runs that charge is never stable, and in a larger cell the defect may not keep it.", "The chemical potentials rest on energies at 0 K in r²SCAN+rVV10, by our DFT code, of the elements, the host and any competing phases, each relaxed within its symmetry and searched for lower magnetic states in small cells. Those phases were picked from lists of known and predicted crystals by earlier calculations and learned potentials' estimates, so one may have been missed. Unmeasured cells that seem to be only the host with a little of the guest weren't counted."], "on HSE06": ["Our DFT code then relaxed the perfect cell and eleven of the defect's structures in HSE06, on the same lattice but without dispersion forces. The perfect cell's atoms hardly moved. The valence-band top is the perfect cell's highest level, moved by HSE06's step from its k-point to the true top, and the gap of 1.4 eV is HSE06's by our DFT code.", "At each structure's end our DFT code searched for a lower electronic state, with the net spin free. The atoms were held in that search, so it can miss a state that is lower only once they have moved. For the states that count it found none more than 0.03 eV lower.", "At a charge of −1 the defect was also relaxed from the structure and spin that it has in DD-RSH-CAM, which gave no clearly lower state that it holds tightly. At a charge of −2 the defect was also relaxed from the structure and spin that it has in DD-RSH-CAM, which gave no clearly lower state that it holds tightly. Last, this hybrid relaxed the defect straight from each supplied structure. At −1 that gave the state that counts, whose gain on relaxing is from there.", "With r²SCAN+rVV10, VASP also relaxed the states that are stable or nearly so in a larger supercell, of 128 atoms whose images lie 16.6 Å apart, and corrected them likewise. That changed their energies by −0.06 eV at +1, +0.18 eV at 0 and +0.19 eV at −1. In that cell they and the perfect crystal were last relaxed with four k-points in place of one, which by itself changed their energies by up to 0.25 eV, except that a state with a trapped or a widely spread carrier kept one, and takes that change from a state without it. HSE06 wasn't run in that cell, and its energies at those charges are given the same changes. A still larger cell might move a level by up to as much again, either way. Any other charge takes the change of the nearest one that was repeated.", "As the Fermi level rises through the gap, the defect's charge goes from +1 to 0, then −1. (+1/0) lies 0.83 eV above the valence-band top and 0.58 eV below the conduction-band bottom. (0/−1) lies 1.22 eV above the valence-band top and 0.19 eV below the conduction-band bottom.", "Counting from the valence-band top, the study from r²SCAN+rVV10's energies, in the same gap, has (+1/0) at 0.89 eV; (0/−1) at 1.28 eV.", "At a charge of −1, with two unpaired electrons and 58% of the atoms' spin on one Ru, it has 4 P at 2.29 to 2.36 Å, where In had 4 P at 2.55 Å. At a charge of 0, with one unpaired electron and 55% of the atoms' spin on one Ru, it has 4 P at 2.30 to 2.33 Å, where In had 4 P at 2.55 Å. At a charge of +1, it has 4 P at 2.30 Å, where In had 4 P at 2.55 Å.", "The defect's own relaxation in HSE06 gained 0.00 eV at +1, 0.01 eV at 0, 0.06 eV at −1, 0.01 eV at −2 and 0.01 eV at −3.", "At a charge of 0 the defect can capture a hole from the valence-band top, which frees 0.83 eV. The atoms then move, by 2.6 amu^½ Å in mass-weighted distance, and give 0.23 eV to phonons, so the emission peaks at 0.60 eV. Of that relaxation, 0.05 eV is the correction for the cell's size, mostly for the ions' polarisation beyond it. The motion and its forces are only those within the cell. By the forces that set off that motion, the phonons' mean energy is 28 meV, and so the Huang–Rhys factor is 8.3. That makes the band 0.19 eV wide at half its height in the cold, and 0.27 eV at 300 K. The two states' parabolas cross 0.39 eV up, which is the classical barrier to capture without light. Any error in HSE06's gap passes into these energies. Stiff modes rule the phonons' mean energy, so the Huang–Rhys factor is a lower bound. This isn't the light of a transition within Ru's own d or f shells, which wasn't calculated. This hybrid's light, as it's calculated here, wasn't checked against measurement.", "Where Ru has a partly filled d or f shell, its levels are less sure, since its starting structures and spins come mostly from semilocal functionals, and a hybrid too can misplace such a shell."], "on DD-RSH-CAM": ["Our DFT code then relaxed the perfect cell and nine of the defect's structures in DD-RSH-CAM, on the same lattice but without dispersion forces. The perfect cell's atoms hardly moved. The valence-band top is the perfect cell's highest level, moved by DD-RSH-CAM's step from its k-point to the true top, and the gap of 1.5 eV is DD-RSH-CAM's by our DFT code. DD-RSH-CAM's share of exact exchange falls from 100% at short range to 10% at long range, which is the inverse of the crystal's electronic permittivity, and is half way between at 0.4 Å.", "At each structure's end our DFT code searched for a lower electronic state, with the net spin free. The atoms were held in that search, so it can miss a state that is lower only once they have moved. For the states that count it found none more than 0.03 eV lower.", "Last, this hybrid relaxed the defect straight from each supplied structure. At −1 that gave no clearly lower state that is counted.", "With r²SCAN+rVV10, VASP also relaxed the states that are stable or nearly so in a larger supercell, of 128 atoms whose images lie 16.6 Å apart, and corrected them likewise. That changed their energies by −0.06 eV at +1, +0.18 eV at 0 and +0.19 eV at −1. In that cell they and the perfect crystal were last relaxed with four k-points in place of one, which by itself changed their energies by up to 0.25 eV, except that a state with a trapped or a widely spread carrier kept one, and takes that change from a state without it. DD-RSH-CAM wasn't run in that cell, and its energies at those charges are given the same changes. A still larger cell might move a level by up to as much again, either way. Any other charge takes the change of the nearest one that was repeated.", "As the Fermi level rises through the gap, the defect's charge goes from +1 to 0, then −1. (+1/0) lies 0.84 eV above the valence-band top and 0.61 eV below the conduction-band bottom. (0/−1) lies 1.21 eV above the valence-band top and 0.25 eV below the conduction-band bottom.", "Counting from the valence-band top, the study from r²SCAN+rVV10's energies, in HSE06's gap of 1.4 eV, has (+1/0) at 0.89 eV; (0/−1) at 1.28 eV. That puts (+1/0) 0.53 eV and (0/−1) 0.14 eV below HSE06's conduction-band bottom.", "At a charge of −1, with two unpaired electrons and 63% of the atoms' spin on one Ru, it has 4 P at 2.30 to 2.35 Å, where In had 4 P at 2.55 Å. At a charge of 0, with one unpaired electron and 63% of the atoms' spin on one Ru, it has 4 P at 2.30 to 2.33 Å, where In had 4 P at 2.55 Å. At a charge of +1, it has 4 P at 2.29 Å, where In had 4 P at 2.55 Å.", "The defect's own relaxation in DD-RSH-CAM gained 0.00 eV at +1, 0.01 eV at 0, 0.03 eV at −1, 0.06 eV at −2 and 0.01 eV at −3.", "At a charge of 0 the defect can capture a hole from the valence-band top, which frees 0.84 eV. The atoms then move, by 2.6 amu^½ Å in mass-weighted distance, and give 0.23 eV to phonons, so the emission peaks at 0.62 eV. Of that relaxation, 0.04 eV is the correction for the cell's size, mostly for the ions' polarisation beyond it. The motion and its forces are only those within the cell. By the forces that set off that motion, the phonons' mean energy is 29 meV, and so the Huang–Rhys factor is 7.7. That makes the band 0.19 eV wide at half its height in the cold, and 0.27 eV at 300 K. The two states' parabolas cross 0.42 eV up, which is the classical barrier to capture without light. Any error in DD-RSH-CAM's gap passes into these energies. Stiff modes rule the phonons' mean energy, so the Huang–Rhys factor is a lower bound. This isn't the light of a transition within Ru's own d or f shells, which wasn't calculated. This hybrid's light, as it's calculated here, wasn't checked against measurement.", "Where Ru has a partly filled d or f shell, its levels are less sure, since its starting structures and spins come mostly from semilocal functionals, and a hybrid too can misplace such a shell."]}, "run_times": ["HSE06 single point, with a search for lower states, in our DFT code, 2 runs (54 atoms): 13 to 14 s each on one H200.", "HSE06 relaxation, with a search for lower states, in our DFT code, 8 runs (54 atoms): 17 to 28 s each on one H200.", "HSE06 band edges of the host in our DFT code (2 atoms): 5 s on 16 vCPUs (AMD EPYC).", "HSE06 relaxation, with a search for lower states, in our DFT code, 3 runs (54 atoms): 15 to 30 s each on one H100.", "HSE06 relaxation, with a search for lower states, in our DFT code (54 atoms): 490 s on 8 vCPUs (AMD EPYC).", "DD-RSH-CAM single point, with a search for lower states, in our DFT code, 2 runs (54 atoms): 12 to 24 s each on one H200.", "DD-RSH-CAM relaxation, with a search for lower states, in our DFT code, 6 runs (54 atoms): 15 to 48 s each on one H200.", "DD-RSH-CAM band edges of the host in our DFT code (2 atoms): 7 s on 16 vCPUs (AMD EPYC).", "DD-RSH-CAM relaxation, with a search for lower states, in our DFT code, 4 runs (54 atoms): 544 to 879 s each on 8 vCPUs (AMD EPYC, Intel Xeon).", "DD-RSH-CAM relaxation, with a search for lower states, in our DFT code (54 atoms): 48 s on one H100.", "HSE06 single point of a reference in our DFT code, 2 runs (1 to 2 atoms): 24 to 35 s each on 8 vCPUs (AMD EPYC).", "r²SCAN+rVV10 single point, with a search for lower states, in our DFT code, 4 runs (54 atoms): 26 to 212 s each on 8 vCPUs (AMD EPYC, AMD EPYC 9755).", "r²SCAN+rVV10 single point of a reference in our DFT code, 2 runs (1 to 2 atoms): 3 to 4 s each on 8 vCPUs (AMD EPYC).", "G₀W₀ of the host in our DFT code (2 atoms): 6 s on 16 vCPUs (AMD EPYC).", "G₀W₀ of a doped supercell in our DFT code (54 atoms): 50 s on 16 vCPUs (AMD EPYC)."]}